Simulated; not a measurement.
{"formula": "Ba3NiSb2O9", "space_group": "P-3m1", "property": "band gap", "method": {"name": "HSE06, without phonons or spin–orbit coupling, but for the values that name the coupling", "program": "dft", "known_error": "In our tests on 44 magnetic insulators of 3d metals, HSE06 missed the measured gap, mostly an edge of absorption, by 0.7 eV on average, and was usually too wide."}, "notes": ["Whether the gap is direct is judged in the zone of the magnetic cell, which is twice as large as the crystal's primitive cell and folds its bands.", "That is with the moments along c, and is only an estimate, since a magnet's band edges may be other states in the two methods.", "The remaining notes are on the crystal's structure and ground state.", "r²SCAN+U can choose the wrong magnetic order, or give one to a crystal that really has none."], "caution": "The crystal's structure or ground state is in some doubt; see the notes after the results.", "structure": {"cell": {"a": 5.762, "c": 7.093}, "sites": [["Ba", "1a", 0, 0, 0], ["Ba", "2d", "1/3", "2/3", 0.345], ["Ni", "1b", 0, 0, 0.5], ["Sb", "2d", "1/3", "2/3", 0.8274], ["O", "3e", 0.5, 0, 0], ["O", "6i", 0.1703, 0.8297, 0.6766]], "relaxed_in": "r²SCAN+U (U = 2.4 eV on Ni)", "starting_structure": "a calculated one from the Alexandria database"}, "values": {"band_gap_eV": 2.08, "gap_type": "indirect", "least_direct_gap_eV": 2.15, "band_gap_with_spin_orbit_eV": 2.08, "sizes_of_the_largest_moments_within_atomic_spheres_μB": {"Ni": 1.74}}, "ground_state": {"method": "r²SCAN+U", "program": "dft", "energy_above_hull_meV_per_atom": 0, "band_gap_eV": 1.27, "band_gap_with_spin_orbit_eV": 1.27, "magnetic_order": "antiferromagnetic"}, "notes_on_the_results": {"notes": ["Spin–orbit coupling doesn't change the gap in r²SCAN+U on this structure, and so is taken not to change HSE06's.", "The remaining notes are on the crystal's structure and ground state.", "A non-collinear magnetic order, of which none was calculated, is likely to be lower."]}, "run_times": {"this_property": ["HSE06 single point with band energies (30 atoms, 30 k-points, bands at 5 k-points, spin-polarised): 1.7 min on 16 vCPUs (AMD EPYC)."]}}